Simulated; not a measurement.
{"formula": "NaMgCuH4", "space_group": "P2_1/m", "property": "refractive index and optical absorption", "method": {"name": "r²SCAN by independent particles, moved to HSE06's gap, without excitons, local fields, phonons or spin–orbit coupling", "program": "dft", "known_error": "In our tests on 54 crystals with direct gaps over 1.2 eV, it missed the refractive index measured below the gap by 3% on average, while Abbe numbers were about a quarter too high, and absorption near the edge was often only half the measured."}, "notes": ["The onsets share the error of HSE06's gap. In our tests on 80 compounds of Cu or Ag, HSE06 missed the measured gap by 0.35 eV on average, and was usually too narrow.", "Coordinates of k are in the reciprocal axes of the conventional cell.", "The remaining notes are on the crystal's structure and ground state.", "The gap in r²SCAN is typically 20 to 30% too narrow, by our tests."], "structure": {"cell": {"a": 4.839, "b": 4.989, "c": 6.537, "beta": 107.16}, "sites": [["Na", "2e", 0.2179, 0.25, 0.4326], ["Mg", "2e", 0.2727, 0.25, 0.9672], ["Cu", "2e", 0.7151, 0.25, 0.8193], ["H", "2e", 0.9048, 0.25, 0.0642], ["H", "2e", 0.9335, 0.25, 0.6757], ["H", "4f", 0.4939, 0.0029, 0.2197]], "relaxed_in": "r²SCAN", "starting_structure": "a calculated one from the Alexandria database"}, "values": {"refractive_index_at_long_wavelengths": 2.03, "electronic_permittivity": 4.13, "refractive_index_at_589_nm": 2.12, "refractive_index_at_589_nm_by_polarisation": {"nearly perpendicular to the ab plane": 2.05, "at 8° from a": 2.16, "along b": 2.16}, "birefringence_at_long_wavelengths": 0.086, "birefringence_at_589_nm": 0.105, "abbe_number": 16, "onset_of_direct_absorption_at_1_per_μm_eV": 4.01, "onset_above_band_gap_eV": 0.37, "onset_of_direct_absorption_at_10_per_μm_eV": 4.44, "direct_absorption_at_589_nm_per_μm": 0, "efficiency_of_an_ideal_solar_cell_0.5_μm_thick_by_direct_absorption_percent": 0.0}, "ground_state": {"method": "r²SCAN", "program": "dft", "energy_above_hull_meV_per_atom": 12, "magnetic_order": "none"}, "notes_on_the_results": {"notes": ["Every transition is moved up by 0.70 eV, which makes the least direct gap 3.99 eV, as in HSE06. The band gap in HSE06 is 3.63 eV, and without phonons nothing is absorbed between the two.", "The transition across r²SCAN's least direct gap, at a point near k = (0.3, 0.28, −0.13), is weak: its Kane energy 2|p|²/m is 0.33 eV, as a mean over polarisations. The first transition at that point whose mean Kane energy is 1 eV or more lies 0.75 eV higher.", "Some polarisation reaches 1 per μm at 3.99 eV, and at 4.21 eV all of them do, a spread of 0.22 eV. The first polarisation lies at 42° from a and the last at 36° from a, 78° apart.", "Up to 11 eV, the mean ε₂, smoothed by 0.1 eV, has peaks of 8.2 at 5.4 eV and 4.3 at 8.8 eV."]}, "run_times": {"this_property": ["HSE06 single point with band energies (14 atoms, 60 k-points, bands at 8 k-points): 16 s on 16 vCPUs (Intel Xeon).", "r²SCAN single point with independent-particle optics (14 atoms, 120 k-points, 60-point k-mesh for the optics, 79 bands, k·p interpolation between the k-points): 55 s on 4 vCPUs (Intel Xeon).", "r²SCAN single point with independent-particle optics (14 atoms, 120 k-points, 1 k-point for the optics, 21 empty bands): 16 s on 4 vCPUs (Intel Xeon).", "Together these used 9.0 vCPU-minutes."]}}